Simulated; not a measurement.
{"formula": "Mo3Ga", "space_group": "Pm-3n", "property": "relaxed structure and ground state", "method": {"name": "r²SCAN+D4", "program": "dft", "in_general": "The crystal is relaxed with density functional theory in a plane-wave PAW code, using r²SCAN+D4, with spin. That is r²SCAN, a meta-GGA functional, with the D4 correction for dispersion forces. DFT starts from a learned potential's guess (PET-MAD or PET-OMat) where that lies near the starting structure, and from the starting structure too where the guess goes far. A few collinear magnetic orders are tried wherever a moment survives, and the relaxation keeps the starting symmetry unless such an order lowers it. All this is at 0 K, for perfectly ordered crystals, without zero-point energy, spin–orbit coupling or a Hubbard U. D4 adds an attraction between pairs of atoms, whose strength goes by their elements, their numbers of neighbours and their estimated charges, and a term for triples. For many elements the pairs' strength can change abruptly with the number of neighbours, which put steps of up to 40 meV per atom in the energies of their measured crystals as we scaled the cells. Such steps turned up with Be, Na, Mg, K, Ca, Cr, Mn, Fe, Co, Ni, Rb, Sr, Tc, Ru, Pd, In, Sn, Cs, Ba, Eu, Re, Os, Tl and Pb, though seldom with some of them. Smaller ones, of up to about 7 meV per atom, also turned up with some of the other elements, most often Mo and W."}, "values": {"volume_Å3_per_atom": 14.95, "density_g_per_cm3": 9.93, "formation_energy_eV_per_atom": -0.2, "band_gap_eV": 0.0, "magnetic_order": "none"}, "structure": {"cell": {"a": 4.927}, "sites": [["Mo", "6c", 0.25, 0, 0.5], ["Ga", "2a", 0, 0, 0]], "relaxed_in": "r²SCAN+D4", "starting_structure": "a measured one from the Crystallography Open Database", "before_relaxation": {"space_group": "Pm-3n", "cell": {"a": 4.945}, "sites": [["Mo", "6c", 0.25, 0, 0.5], ["Ga", "2a", 0, 0, 0]]}}, "measured": ["Measured at 300 K: a = 4.945 Å (Routledge et al., Chemistry of Materials, 2021; COD 4003990). The relaxed volume is 1.1% smaller."], "notes_on_the_results": {"notes": ["Relaxed Mo₃Ga: space group Pm-3n, 8 atoms in the primitive cell, 14.95 Å³ per atom, 9.93 g/cm³", "Neighbours: Mo has 10 Mo (2 at 2.46 and 8 at 3.02 Å) and 4 Ga at 2.75 Å. Ga has 12 Mo at 2.75 Å [icosahedron].", "Formation energy: −0.200 eV per atom, from bcc Mo (space group Im-3m) and α-Ga (space group Cmce).", "Magnetism: no moments. No lower state came from starting with parallel spins.", "Band gap (r²SCAN+D4): none, so it is a metal. The density of states at the Fermi level, averaged over about 0.1 eV, is 0.44 per eV per atom."]}, "run_times": {"this_calculation": ["r²SCAN+D4 single point, 5 runs (8 atoms): from 3 s (256 k-points, light settings) to 5 s (256 k-points, spin-polarised, light settings) on 4 vCPUs (AMD EPYC), summing to 22 s.", "r²SCAN+D4 relaxation (8 atoms, 500 k-points, 5 steps): 8 s on 4 vCPUs (AMD EPYC).", "r²SCAN+D4 single point with band energies (8 atoms, 500 k-points, bands at 100 k-points): 8 s on 4 vCPUs (AMD EPYC).", "Together these used 2.5 vCPU-minutes."]}}